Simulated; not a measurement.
{"title": "H₂O breaking the last Si–Ge back bond of (*Ge)SiH₂F, on Ge(111), with one H on each top Ge atom", "sort": "cleavage of the last back bond", "process": "chemical etching, by neutral molecules or atoms in a vacuum, with no ions, light or solvent", "equation": "(*Ge)SiH₂F + H₂O(g) → *GeH + SiH₂F(OH)(g)", "notation": "A star marks an atom that is bound to the rest of the solid, a dot a dangling bond, and (g) one molecule or atom in the gas.", "surface": "Ge(111), with one H on each top Ge atom. In place of one H, a further Si atom with H, H and F was bound to the surface.", "molecules": ["H₂O, water"], "series": [{"series": "A molecule breaks one of a surface atom's bonds (the proton's relay: none; the surface: Ge(111), with one H on each top Ge atom; the site: 1; the bond: to *Ge (a back bond); the atom's end groups: H₂F; the atom's bonds to the solid: 1; the added atom: Si)", "what_changes": "the etchant", "here": "H₂O"}, {"series": "A molecule breaks one of a surface atom's bonds (the etchant: H₂O; the proton's relay: none; the surface: Ge(111), with one H on each top Ge atom; the site: 1; the bond: to *Ge (a back bond); the atom's bonds to the solid: 1; the added atom: Si)", "what_changes": "the atom's end groups", "here": "H₂F"}], "method": {"slab": "The slab was cut from the bulk crystal, with 3 bilayers and an H-capped back. The lowest bilayer and its H are held. For this record DFT relaxed all but the 27 held atoms of the slab's 75 (Ge₅₄SiH₁₉F), in a periodic cell of 12.00 by 12.00 Å at 120° (1.25 nm²) that is 27.5 Å high. The cell's sides and the held atoms' places were set beforehand, with our DFT code, another plane-wave PAW code.", "dft": "Plane-wave PAW DFT in VASP 6.6.1, with a cutoff of 500 eV, a 2×2 mesh of k-points shifted from Γ by 0.5 and 0.5 of a step, Gaussian smearing of 0.01 eV and a dipole correction. Each gas is one molecule in a box, at the same cutoff. The PAW datasets are VASP's F_GW_new, Ge_GW, Ge_d, H_GW, O_GW_new and Si, whose projectors are applied in real space on slabs. Of an element's two, the one with the d shell as valence is for its atoms in the bonds that the search named, those that leave, those bound to N, O or F before the step, and a gas's. Structures were converged on r²SCAN+rVV10's own forces, to 0.045 eV/Å unless a doubt says otherwise, by our optimiser, in which a learned potential only chooses the next point. Each energy is then a single point from a fresh start, with its total moment held at a whole number. Where a closed shell on a slab had orbitals that polarise easily, or a narrow gap, a start with opposed moments was tried too, and a triplet if that won, if the gap was narrow or, in r²SCAN+rVV10, if one atom had filled and empty levels close together. A molecule with a small gap was tried at other total moments. Other methods began from r²SCAN+rVV10's moments, and on a slab kept an open shell's total. The lowest state is given, and that search can miss a lower one. The values in HSE06-D3(BJ), rev-vdW-DF2 and RPBE are such single points on r²SCAN+rVV10's structures, and not those methods' own minima or saddles. RPBE has no dispersion term, so can put a state that dispersion binds, as it does a large adsorbed molecule, far too high. Short launches in RPBE start each run, seed its spins, and print the charges of r²SCAN+rVV10's orbitals, which they then hold still. Their energies and forces, of which VASP can warn, aren't used. HSE06's exact exchange is on VASP's coarser grid (PRECFOCK = Fast), which by an estimate puts about 1% of such cases off by 0.02 to 0.05 eV, or over 10% of a small value.", "search": "Paths were searched with the potential PET-MAD (PET-MAD-S 1.6, learned from r²SCAN without spin), with D3(BJ) added. From 1 choice of reacting atoms it relaxed 141 poses with the bonds half made, tried to climb from 17 of them to saddles, and drove the bonds from 10 other starts, and found 21 paths, repeats included. 6 of the lowest paths were then tried in DFT. The record gives one that runs downhill from the gas if there is one, and otherwise the lowest, preferring those without side reactions. Each saddle has a negative curvature in DFT, and was followed down on both sides. A lower path, or another reaction altogether, may exist. Any barrier between the gas and the path's start wasn't searched for in DFT. Beside those counts, a second search from 40 new starts, with another learned potential, offered DFT two further paths. The path that is given came from it. The lowest product was also sought by a second search, from new starts.", "clusters": "A value “on a cluster” is the slab's in HSE06-D3(BJ), plus the named method's less HSE06-D3(BJ)'s on H13FGe4OSi, which is cut from each structure around the reacting atoms, with H on its 9 cut bonds. A gas is its own cluster. Those runs are PySCF's, all-electron and scalar-relativistic (X2C), with density fitting and no counterpoise correction. The functionals are in x2c-TZVPPall with added diffuse functions, and the VV10 and rVV10 terms are evaluated on densities that were converged without them. CCSD(T) is on restricted Hartree–Fock orbitals in x2c-TZVPPall, with a frozen core, and without the empty natural orbitals that MP2 and HSE06 hardly fill. MP2 adds those orbitals and the step to x2c-QZVPPall with diffuse functions, without extrapolating. Whatever the cluster leaves out, such as most of a molecule's binding by dispersion, stays the hybrid's. As a test of the cut, the change from r²SCAN+rVV10 to HSE06-D3(BJ) in the barrier differs by 0.01 eV between cluster and slab, or 1% of that value. In six steps of deposition, ωB97M-V's values on a cluster lay a mean 0.07 eV (6%) from its values on the whole slab in our DFT code, mostly binding more, and 0.19 eV (25%) for one adsorption.", "zero_point_terms": "They are harmonic, from the vibrations of 11 atoms at and around the reacting bonds, with all the others held. DFT's are from central differences of 0.03 Å, which soften the turning of an X–H, so that a free H₂'s or HF's reads up to about 200i cm⁻¹. "}, "known_errors": ["Where 17 saddles from the same search were set against experiments, mostly for small molecules on silicon and metals, r²SCAN+rVV10's energy from the gas was off by 0.38 eV on average (70% of their mean size), and too low in 16. Against seven measured activation energies of eliminations from silanes, halodisilanes and germanes in the gas, r²SCAN+rVV10 with zero-point terms was off by 0.18 eV on average (8%), and missed our mark on the changes between like reactions (0.28 eV off, or about 100% of their mean size). On those molecules ωB97M-V (7%) and CCSD(T) (5%) met our marks. The highest step of one atom's removal didn't predict the measured activation energies of eight whole etches of Si and SiO₂, and missed our mark. Three of those, all by halogens or their atoms, had a stage for which no path to a stable product was found, and the other five were off by 0.8 eV on average (about 80%). These checks, and any counts of repeated searches, are from calculations in our DFT code, another code. The quickest 26 of 28 steps that were searched afresh in both codes had the same sort of outcome, though in one a search found only a part of the path. Their r²SCAN+rVV10 barriers and other energies differed by a mean 0.018 eV (under 2%), and by at most 0.05 eV but for two reaction energies (0.13 and 0.28 eV), whose searches probably found different products. The other 2 weren't compared.", "In a random 44 steps with a whole barrier, a harder search from another seed moved that by a mean 0.04 eV (3%), and lowered no highest saddle by over 0.05 eV, but in two it found only a barrier 0.3 or 0.5 eV (5 or 48%) higher. Of eight with a partial or stray path, it lowered one by 1.05 eV (75% of those barriers' mean). Of 11 with no barrier, it gave a saddle in one. ", "Energies are electronic ones, extrapolated to no smearing, with no zero-point, thermal or entropy terms and no spin–orbit coupling. They hold for this slab and coverage, and the slab's size wasn't varied for this case."], "reacting_bonds": {"mechanism_searched": "The reacting Si atom gains OH, and the Ge atom from which it parts gains H.", "site_and_mechanism": "directly", "bonds_to_form": ["Si72–O76", "Ge46–H77"], "bonds_to_break": ["O76–H77", "Si72–Ge46"]}, "outcome": "One saddle was found on the path.", "values": [{"quantity": "barrier", "definition": "The energy of the saddle less that of the adsorbed complex. The path itself starts 0.12 eV above the latter, and no barrier between those two was calculated.", "eV": {"r²SCAN+rVV10": 1.05, "CCSD(T) on a cluster": 1.17, "HSE06-D3(BJ)": 1.09, "rev-vdW-DF2": 0.97, "RPBE": 0.97, "ωB97M-V on a cluster": 1.16}, "agreement": "The slab's 3 methods with dispersion span 0.12 eV, or 11% of r²SCAN+rVV10's value.", "zero_point_term_to_add_eV": {"r²SCAN+rVV10": -0.03}}, {"quantity": "saddle's energy from the gas", "definition": "The energy of the saddle less that of the reactants apart. It's negative where the saddle lies below the gas's level.", "eV": {"r²SCAN+rVV10": 0.74, "CCSD(T) on a cluster": 0.94, "HSE06-D3(BJ)": 0.83, "rev-vdW-DF2": 0.68, "RPBE": 1.08, "ωB97M-V on a cluster": 0.86}, "agreement": "The slab's 3 methods with dispersion agree on the sign, and span 0.15 eV, or 20% of r²SCAN+rVV10's value. RPBE, without dispersion, has the same sign as r²SCAN+rVV10.", "zero_point_term_to_add_eV": {"r²SCAN+rVV10": 0.06}}, {"quantity": "reverse barrier", "definition": "The energy of the saddle less that of the path's end.", "eV": {"r²SCAN+rVV10": 1.68, "CCSD(T) on a cluster": 1.89, "HSE06-D3(BJ)": 1.63, "rev-vdW-DF2": 1.51, "RPBE": 1.73, "ωB97M-V on a cluster": 1.83}, "agreement": "The slab's 3 methods with dispersion span 0.17 eV, or 10% of r²SCAN+rVV10's value.", "zero_point_term_to_add_eV": {"r²SCAN+rVV10": 0.06}}, {"quantity": "largest rise", "definition": "Each method's own largest rise from one state to a later one, between the reactants and the products, among the states that it calculated. In r²SCAN+rVV10 it's from the adsorbed complex to the saddle.", "eV": {"r²SCAN+rVV10": 1.05, "CCSD(T) on a cluster": 1.17, "HSE06-D3(BJ)": 1.09, "rev-vdW-DF2": 0.97, "RPBE": 1.08, "ωB97M-V on a cluster": 1.16}, "agreement": "The slab's 3 methods with dispersion span 0.12 eV, or 11% of r²SCAN+rVV10's value.", "zero_point_term_to_add_eV": {"r²SCAN+rVV10": -0.03}}, {"quantity": "adsorption energy", "definition": "The energy of the adsorbed complex less that of the reactants apart. It's negative where the gas binds, before it reacts. Only places near the reacting sites were searched.", "eV": {"r²SCAN+rVV10": -0.32, "CCSD(T) on a cluster": -0.23, "HSE06-D3(BJ)": -0.26, "rev-vdW-DF2": -0.28, "RPBE": 0.11, "ωB97M-V on a cluster": -0.3}, "agreement": "The slab's 3 methods with dispersion agree on the sign, and span 0.06 eV, or 19% of r²SCAN+rVV10's value. RPBE, without dispersion, has the opposite sign to r²SCAN+rVV10.", "zero_point_term_to_add_eV": {"r²SCAN+rVV10": 0.1}}, {"quantity": "reaction energy", "definition": "The energy of the products apart less that of the reactants apart. It's negative where the step releases energy. The surface after was relaxed from this path's end, and may not be in its lowest form.", "eV": {"r²SCAN+rVV10": -0.75, "CCSD(T) on a cluster": -0.71, "HSE06-D3(BJ)": -0.53, "rev-vdW-DF2": -0.62, "RPBE": -0.78, "ωB97M-V on a cluster": -0.72}, "agreement": "The slab's 3 methods with dispersion agree on the sign, and span 0.22 eV, or 29% of r²SCAN+rVV10's value. RPBE, without dispersion, has the same sign as r²SCAN+rVV10.", "zero_point_term_to_add_eV": {"r²SCAN+rVV10": -0.01}}, {"quantity": "reaction energy before anything leaves", "definition": "The energy of the path's end less that of the reactants apart.", "eV": {"r²SCAN+rVV10": -0.95, "CCSD(T) on a cluster": -0.95, "HSE06-D3(BJ)": -0.8, "rev-vdW-DF2": -0.82, "RPBE": -0.65, "ωB97M-V on a cluster": -0.97}, "agreement": "The slab's 3 methods with dispersion agree on the sign, and span 0.15 eV, or 16% of r²SCAN+rVV10's value. RPBE, without dispersion, has the same sign as r²SCAN+rVV10.", "zero_point_term_to_add_eV": {"r²SCAN+rVV10": 0.01}}, {"quantity": "desorption energy of what leaves", "definition": "The energy of the products apart less that of the path's end. It includes the surface's relaxation afterwards, and no barrier to it was searched for.", "eV": {"r²SCAN+rVV10": 0.2, "CCSD(T) on a cluster": 0.24, "HSE06-D3(BJ)": 0.27, "rev-vdW-DF2": 0.2, "RPBE": -0.13, "ωB97M-V on a cluster": 0.25}, "agreement": "The slab's 3 methods with dispersion agree on the sign, and span 0.07 eV, or 35% of r²SCAN+rVV10's value. RPBE, without dispersion, has the opposite sign to r²SCAN+rVV10.", "zero_point_term_to_add_eV": {"r²SCAN+rVV10": -0.01}}], "rate_constants": {"about": "log₁₀ of rates in s⁻¹ over one saddle at one site, by harmonic transition-state theory. Each takes its method's energies, and r²SCAN+rVV10's quantum vibrations of the atoms that the zero-point terms cover, with those under 50 cm⁻¹ raised to that. The spread is that of the methods with dispersion. It isn't the whole error, since tunnelling, other paths, anharmonic motion and the other atoms' entropy are left out. None is given where a barrier is too low for the theory, or from a molecule that the method binds by under 3kT. They haven't been checked against measurements, and aren't rates of growth or etching.", "tables": [{"of": "From the gas over the saddle. It's for a free site and an ideal gas at 1 Torr, and holds while adsorbed molecules mostly desorb again. None is given where they would mostly fill the site.", "rates": [{"celsius": 25, "log10_per_second": {"r²SCAN+rVV10": -11.5, "CCSD(T) on a cluster": -15.0, "HSE06-D3(BJ)": -13.1, "rev-vdW-DF2": -10.7, "RPBE": -17.3, "ωB97M-V on a cluster": -13.6}, "spread_in_decades": 4.3}, {"celsius": 250, "log10_per_second": {"r²SCAN+rVV10": -6.0, "CCSD(T) on a cluster": -8.0, "HSE06-D3(BJ)": -6.9, "rev-vdW-DF2": -5.5, "RPBE": -9.3, "ωB97M-V on a cluster": -7.2}, "spread_in_decades": 2.5}, {"celsius": 600, "log10_per_second": {"r²SCAN+rVV10": -3.0, "CCSD(T) on a cluster": -4.2, "HSE06-D3(BJ)": -3.5, "rev-vdW-DF2": -2.7, "RPBE": -5.0, "ωB97M-V on a cluster": -3.7}, "spread_in_decades": 1.5}]}, {"of": "From the adsorbed complex over the saddle. The molecule can desorb instead, so this doesn't rank gases by how readily they react.", "rates": [{"celsius": 25, "log10_per_second": {"r²SCAN+rVV10": -5.0, "CCSD(T) on a cluster": -7.0, "HSE06-D3(BJ)": -5.6, "rev-vdW-DF2": -3.5, "RPBE": null, "ωB97M-V on a cluster": -6.8}, "spread_in_decades": 3.5}, {"celsius": 250, "log10_per_second": {"r²SCAN+rVV10": 2.3, "CCSD(T) on a cluster": 1.1, "HSE06-D3(BJ)": 1.9, "rev-vdW-DF2": 3.1, "RPBE": null, "ωB97M-V on a cluster": 1.3}, "spread_in_decades": 2.0}]}, {"of": "Backwards from the path's end over the saddle. The molecule can desorb instead, so this doesn't rank gases by how readily they react.", "rates": [{"celsius": 25, "log10_per_second": {"r²SCAN+rVV10": -18.1, "CCSD(T) on a cluster": -21.6, "HSE06-D3(BJ)": -17.2, "rev-vdW-DF2": -15.2, "RPBE": null, "ωB97M-V on a cluster": -20.5}, "spread_in_decades": 6.4}, {"celsius": 250, "log10_per_second": {"r²SCAN+rVV10": -5.6, "CCSD(T) on a cluster": -7.6, "HSE06-D3(BJ)": -5.1, "rev-vdW-DF2": -3.9, "RPBE": null, "ωB97M-V on a cluster": -7.0}, "spread_in_decades": 3.7}, {"celsius": 600, "log10_per_second": {"r²SCAN+rVV10": null, "CCSD(T) on a cluster": null, "HSE06-D3(BJ)": 1.3, "rev-vdW-DF2": null, "RPBE": null, "ωB97M-V on a cluster": 0.2}}]}]}, "notes": ["A separate search over sites and conformers found no product of this equation alone that lies more than 0.05 eV below this path's."], "states": {"about": "All of these are r²SCAN+rVV10's, unless a key names another method. An atom's number is its place in the cell, and a bonded neighbour is any atom within about 1.3 times the sum of the covalent radii, which at a saddle can be a mere contact. Energies count from the surface before the step, with any arriving gas far away. An imaginary wavenumber is from DFT's curvature along a direction that the optimiser's model gave, so its size is roughly a lower limit. Stiff vibrations are the harmonic ones above 1300 cm⁻¹, of the atoms around the reacting bonds alone. A slab's gap and edges are those of the whole thin slab at its k-points, surface states and underside included, so they aren't the material's own. Those points omit Γ, so they can overstate even the slab's gap, and serve only to compare states. Where a molecule has no bound empty level, its LUMO is a state of its box. The dipole is the whole cell's, and is positive where its positive end is on top. Bader's charges are left out where their basins were doubtful, and on a slab with covalent bonds between like atoms, where their signs can mislead. Hirshfeld's are on another scale, and are usually several times smaller. ", "in_order": [{"state": "the surface before the step", "is": "a minimum", "lengths_Å": {"Si72–Ge46": 2.37}, "stiff_vibrations_per_cm": [2204, 2217], "bonded_neighbours_Å": {"Ge46": "Si72 2.37, Ge39 2.44, Ge40 2.44, Ge37 2.45", "Si72": "H73 1.48, H74 1.48, F75 1.61, Ge46 2.37"}, "hirshfeld_charges_e": {"Ge46": -0.01, "Si72": 0.33}, "gap_eV": {"r²SCAN+rVV10": 1.48, "HSE06-D3(BJ)": 1.82}, "band_edges_from_the_vacuum_eV": {"r²SCAN+rVV10": {"highest_filled": -4.78, "lowest_empty": -3.3}, "HSE06-D3(BJ)": {"highest_filled": -4.96, "lowest_empty": -3.14}}, "dipole_e_Å": -0.07}, {"state": "the arriving gas", "is": "a molecule of H₂O", "lengths_Å": {"O76–H77": 0.96}, "stiff_vibrations_per_cm": [1629, 3778, 3882], "bonded_neighbours_Å": {"O76": "H77 0.96, H78 0.96", "H77": "O76 0.96"}, "hirshfeld_charges_e": {"O76": -0.31, "H77": 0.15}, "homo_lumo_gap_eV": {"r²SCAN+rVV10": 7.19, "HSE06-D3(BJ)": 7.95}}, {"state": "the adsorbed complex", "is": "a minimum off the path, the lowest that was found with the gas whole, which may lie at another site", "energy_eV": -0.32, "lengths_Å": {"O76–H77": 0.97, "O76–Si72": 2.54, "H77–H67": 1.83}, "stiff_vibrations_per_cm": [1623, 2232, 2257, 3650, 3729], "bonded_neighbours_Å": {"H67": "Ge50 1.56", "Si72": "H74 1.48, H73 1.48, F75 1.63, Ge46 2.39", "O76": "H78 0.97, H77 0.97", "H77": "O76 0.97"}, "hirshfeld_charges_e": {"H67": -0.06, "Si72": 0.3, "O76": -0.23, "H77": 0.13}, "gap_eV": {"r²SCAN+rVV10": 1.48, "HSE06-D3(BJ)": 1.82}, "dipole_e_Å": -0.12}, {"state": "the path's start", "is": "a minimum", "energy_eV": -0.19, "lengths_Å": {"Si72–O76": 2.88, "Ge46–H77": 4.04, "O76–H77": 0.96, "Si72–Ge46": 2.38}}, {"state": "the saddle", "is": "a saddle", "energy_eV": 0.74, "lengths_Å": {"Si72–O76": 1.79, "Ge46–H77": 2.21, "O76–H77": 1.02, "Si72–Ge46": 3.07}, "angles_deg": {"H77–O76–Si72": 100, "Ge46–Si72–O76": 73, "O76–H77–Ge46": 139, "Si72–Ge46–H77": 46}, "stiff_vibrations_per_cm": [1487, 2293, 2334, 2757, 3128], "bonded_neighbours_Å": {"Ge46": "Ge37 2.45, Ge40 2.46, Ge39 2.49", "Si72": "H74 1.46, H73 1.46, F75 1.60, O76 1.79", "O76": "H78 1.00, H77 1.02, Si72 1.79", "H77": "O76 1.02"}, "hirshfeld_charges_e": {"Ge46": -0.08, "Si72": 0.45, "O76": -0.12, "H77": 0.11}, "gap_eV": {"r²SCAN+rVV10": 1.46, "HSE06-D3(BJ)": 1.79}, "dipole_e_Å": 0.17}, {"state": "the path's end", "is": "a minimum", "energy_eV": -0.95, "lengths_Å": {"Si72–O76": 1.63, "Ge46–H77": 1.54, "O76–H77": 2.97, "Si72–Ge46": 4.3}, "stiff_vibrations_per_cm": [2052, 2230, 2281, 3769], "bonded_neighbours_Å": {"Ge46": "H77 1.54, Ge40 2.44, Ge37 2.44, Ge39 2.44", "Si72": "H74 1.47, H73 1.48, F75 1.59, O76 1.63", "O76": "H78 0.96, Si72 1.63", "H77": "Ge46 1.54"}, "hirshfeld_charges_e": {"Ge46": 0.06, "Si72": 0.46, "O76": -0.29, "H77": -0.06}, "gap_eV": {"r²SCAN+rVV10": 1.48, "HSE06-D3(BJ)": 1.82}, "dipole_e_Å": -0.31}, {"state": "the surface after the step", "is": "a minimum", "lengths_Å": {"Ge46–H77": 1.54}, "stiff_vibrations_per_cm": [2037], "bonded_neighbours_Å": {"Ge46": "H77 1.54, Ge40 2.44, Ge39 2.44, Ge37 2.44", "H77": "Ge46 1.54"}, "hirshfeld_charges_e": {"Ge46": 0.05, "H77": -0.06}, "gap_eV": {"r²SCAN+rVV10": 1.49, "HSE06-D3(BJ)": 1.82}, "band_edges_from_the_vacuum_eV": {"r²SCAN+rVV10": {"highest_filled": -4.69, "lowest_empty": -3.2}, "HSE06-D3(BJ)": {"highest_filled": -4.87, "lowest_empty": -3.05}}, "dipole_e_Å": 0.0}, {"state": "the leaving gas", "is": "a molecule of SiH₃OF", "lengths_Å": {"Si72–O76": 1.63}, "stiff_vibrations_per_cm": [2236, 2282, 3861], "bonded_neighbours_Å": {"Si72": "H73 1.47, H74 1.48, F75 1.59, O76 1.63", "O76": "H78 0.96, Si72 1.63"}, "hirshfeld_charges_e": {"Si72": 0.48, "O76": -0.3}, "homo_lumo_gap_eV": {"r²SCAN+rVV10": 7.79, "HSE06-D3(BJ)": 8.3}}]}, "structures": {"about": "Positions in Å of the reacting groups and the atoms that hold them, with the vacuum along +z. The minima and saddles are r²SCAN+rVV10's. The slab is periodic in its plane, so two bonded atoms may be printed a cell apart.", "the path's start": "Ge37 2.01 8.08 14.05; Ge39 4.00 4.62 14.12; Ge40 5.99 8.07 14.05; Ge46 4.00 6.93 14.91; Si72 4.03 7.40 17.24; H73 4.13 8.88 17.32; H74 2.82 6.98 17.97; F75 5.37 6.84 17.93; O76 3.93 4.57 17.79; H77 3.49 3.79 17.41; H78 4.86 4.33 17.85", "the saddle": "Ge37 2.04 8.05 14.09; Ge39 3.98 4.72 14.03; Ge40 5.93 8.04 14.09; Ge46 3.97 6.96 15.13; Si72 4.86 6.79 18.06; H73 5.98 7.44 17.38; H74 3.61 7.47 18.36; F75 5.48 6.30 19.45; O76 4.46 5.13 17.52; H77 4.01 5.34 16.62; H78 5.19 4.48 17.30", "the path's end": "Ge37 1.99 8.08 14.05; Ge39 3.99 4.62 14.10; Ge40 6.00 8.08 14.05; Ge46 4.00 6.94 14.85; Si72 5.06 5.48 18.75; H73 6.19 5.89 17.88; H74 4.27 6.61 19.25; F75 5.72 4.74 20.00; O76 4.03 4.49 17.98; H77 3.98 6.99 16.39; H78 4.41 3.80 17.42"}, "run_times": ["relaxations with the learned potential PET-MAD and D3(BJ) (75 atoms): 46 s on 8 vCPUs (Intel Xeon).", "search for the step's paths with the learned potential PET-MAD and D3(BJ) (78 atoms): 3,031 s on 16 vCPUs (AMD EPYC).", "starts for a second search with the learned potential PET-MAD and D3(BJ) (78 atoms): 302 s on 8 vCPUs (AMD EPYC).", "searches for saddles and their ends with a learned potential, and not DFT (78 atoms): 133 s on one shared H100.", "single points on a second search's paths with the learned potential PET-MAD and D3(BJ) (78 atoms): 97 s on 4 vCPUs (Intel Xeon).", "search for the lowest product with the learned potential PET-MAD and D3(BJ) (78 atoms): 79 s on 16 vCPUs (Intel Xeon).", "first guesses at the step's saddles with the learned potential PET-MAD and D3(BJ) (78 atoms): 220 s on 16 vCPUs (AMD EPYC).", "relaxations with a learned potential, and not DFT (72 atoms): 13 s on one shared H100.", "checks of the proposed structures with the learned potential PET-MAD and D3(BJ) (78 atoms): 53 s on 8 vCPUs (AMD EPYC).", "single points of a molecule or a capped cluster in HSE06-D3(BJ), ωB97M-V, r²SCAN+rVV10, in a triple-zeta basis, in PySCF, 7 runs (3 to 20 atoms): 12 to 217 s each on 8 vCPUs (AMD EPYC).", "CCSD(T) of a molecule or a capped cluster in a triple-zeta basis, with MP2 in a quadruple-zeta one, in PySCF, 5 runs (14 to 20 atoms): 248 to 2,380 s each on 16 vCPUs (AMD EPYC, Intel Xeon).", "CCSD(T) of a molecule or a capped cluster in a triple-zeta basis, with MP2 in a quadruple-zeta one, in PySCF, 2 runs (3 to 6 atoms): 6 to 25 s each on 8 vCPUs (AMD EPYC)."]}